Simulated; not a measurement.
{"formula": "WMoNi2", "space_group": "Pm", "property": "orbital make-up of the electronic states", "method": {"name": "r²SCAN, with Löwdin's projections of the states", "program": "our DFT code", "known_error": "In our tests on 61 crystals, our DFT code and VASP agreed within 0.05 eV on a centre and 1 point on a share nine times in ten, but another choice of orbitals often changes a share by 10 to 60% of itself, and typically moves a centre by 0.1 eV, or by 0.3 for an early metal's d and 0.7 for a metal's p."}, "notes": ["Our DFT code projects the states on free atoms' orbitals, made orthogonal by Löwdin's method, and our own script averages over energy, so counts and shares are approximate.", "A shell's centre is the mean energy of the middle 80% of its filled states, over all its element's atoms, and its marks are the means around their 10% and 90% points. Its count includes its share of the bonds, so a formally empty shell has one too.", "Energies are from the Fermi level, and states are counted down to −12 eV, or −17 for W 5d and Mo 4d. A shell may have gaps between its marks, so its centre is a mean and needn't be a level. Weight in a distant band can pull a mark far out, and the centre too.", "Densities of states are of both spins, and are converged to about 5%, except beside narrow peaks and in dips. Those at the Fermi level are averaged over about 0.1 eV, so beside a steep edge they take in its tail.", "The rest of the states lies in shells that aren't named, such as most elements' outer s, or in no orbital, as between the atoms. Most metals' empty p shells aren't projected on, so their neighbours' counts and shares take in part of that weight.", "These states are calculated without spin–orbit coupling, which would split W 5d."], "structure": {"cell": {"a": 2.596, "b": 4.207, "c": 4.774, "beta": 95.8}, "sites": [["W", "1a", 0, 0, 0], ["Mo", "1b", 0.1853, 0.5, 0.6691], ["Ni", "1a", 0.5992, 0, 0.4756], ["Ni", "1b", 0.5917, 0.5, 0.1939]], "relaxed_in": "r²SCAN", "starting_structure": "a calculated one from the Alexandria database"}, "values": {"filled_shells": {"W 5d": {"electrons_per_atom": 5.0, "centre_eV": -2.98, "lower_mark_eV": -5.2, "upper_mark_eV": -0.6}, "Mo 4d": {"electrons_per_atom": 5.3, "centre_eV": -2.83, "lower_mark_eV": -5.1, "upper_mark_eV": -0.6}, "Ni 3d": {"electrons_per_atom": 8.8, "centre_eV": -2.27, "lower_mark_eV": -4.1, "upper_mark_eV": -0.8}}, "states_at_the_fermi_level_per_eV_per_atom": 0.87, "mean_states_per_eV_per_atom_in_ranges_from_the_fermi_level": {"−1.5 to 0 eV": 1.3, "−0.3 to 0 eV": 0.94, "0 to 0.3 eV": 0.68, "0 to 1.5 eV": 0.59}, "shares_at_the_fermi_level_percent": {"Ni 3d": 48, "Mo 4d": 23, "W 5d": 21, "the rest": 8}, "states_at_the_fermi_level_per_eV_per_atom_of_its_element": {"W 5d": 0.73, "Mo 4d": 0.82, "Ni 3d": 0.83}}, "ground_state": {"method": "r²SCAN", "program": "our DFT code", "energy_above_hull_meV_per_atom": 79, "magnetic_order": "none"}, "notes_on_the_results": {"notes": ["Within 1.5 eV of the Fermi level the density of states, per eV and atom and averaged over about 0.1 eV, is highest (1.79) at −1.35 eV. Within 1.5 eV of the Fermi level it is lowest (0.48) at +0.40 eV."]}, "run_times": {"this_property": ["Our DFT code, r²SCAN single point with density of states (4 atoms, 1,008 k-points, 5,600-point k-mesh for the density of states): 31 s on 16 vCPUs (AMD EPYC)."]}}